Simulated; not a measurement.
{"formula": "Y2PtAl", "space_group": "P2_1/m", "property": "orbital make-up of the electronic states", "method": {"name": "r²SCAN, with Löwdin's projections of the states", "program": "our DFT code", "known_error": "In our tests on 61 crystals, our DFT code and VASP agreed within 0.05 eV on a centre and 1 point on a share nine times in ten, but another choice of orbitals often changes a share by 10 to 60% of itself, and typically moves a centre by 0.1 eV, or by 0.3 for an early metal's d and 0.7 for a metal's p."}, "notes": ["Our DFT code projects the states on free atoms' orbitals, made orthogonal by Löwdin's method, and our own script averages over energy, so counts and shares are approximate.", "A shell's centre is the mean energy of the middle 80% of its filled states, over all its element's atoms, and its marks are the means around their 10% and 90% points. Its count includes its share of the bonds, so a formally empty shell has one too.", "Energies are from the Fermi level, and states are counted down to −12 eV, or −17 for Y 4d and Al 3p. A shell may have gaps between its marks, so its centre is a mean and needn't be a level. Weight in a distant band can pull a mark far out, and the centre too.", "Densities of states are of both spins, and are converged to about 5%, except beside narrow peaks and in dips. Those at the Fermi level are averaged over about 0.1 eV, so beside a steep edge they take in its tail.", "The rest of the states lies in shells that aren't named, such as most elements' outer s, or in no orbital, as between the atoms. Most metals' empty p shells aren't projected on, so their neighbours' counts and shares take in part of that weight.", "The d shell of Y is wide enough to take in part of the neighbours' states, so its weight in the filled states and at the Fermi level can be too high.", "These states are calculated without spin–orbit coupling, which would split Pt 5d."], "values": {"filled_shells": {"Y 4d": {"electrons_per_atom": 2.0, "centre_eV": -2.04, "lower_mark_eV": -4.8, "upper_mark_eV": -0.3}, "Pt 5d": {"electrons_per_atom": 8.9, "centre_eV": -3.57, "lower_mark_eV": -4.2, "upper_mark_eV": -2.6}, "Al 3p": {"electrons_per_atom": 2.4, "centre_eV": -1.94, "lower_mark_eV": -4.6, "upper_mark_eV": -0.3}}, "states_at_the_fermi_level_per_eV_per_atom": 0.66, "mean_states_per_eV_per_atom_in_ranges_from_the_fermi_level": {"−1.5 to 0 eV": 0.69, "−0.3 to 0 eV": 0.73, "0 to 0.3 eV": 0.58, "0 to 1.5 eV": 0.76}, "shares_at_the_fermi_level_percent": {"Y 4d": 51, "Al 3p": 30, "Pt 5d": 7, "the rest": 13}, "states_at_the_fermi_level_per_eV_per_atom_of_its_element": {"Y 4d": 0.67, "Pt 5d": 0.17, "Al 3p": 0.78}}, "structure": {"cell": {"a": 5.987, "b": 4.435, "c": 7.596, "beta": 111.6}, "sites": [["Y", "2e", 0.1733, 0.25, 0.4116], ["Y", "2e", 0.7363, 0.25, 0.9293], ["Pt", "2e", 0.1716, 0.25, 0.7909], ["Al", "2e", 0.6182, 0.25, 0.2845]], "relaxed_in": "r²SCAN", "starting_structure": "a calculated one from the Alexandria database"}, "ground_state": {"method": "r²SCAN", "program": "our DFT code", "energy_above_hull_meV_per_atom": 57, "magnetic_order": "none"}, "notes_on_the_results": {"notes": ["Within 1.5 eV of the Fermi level the density of states, per eV and atom and averaged over about 0.1 eV, is highest (1.04) at +1.30 eV. Within 1.5 eV of the Fermi level it is lowest (0.35) at the lower end of that range."]}, "run_times": {"this_property": ["Our DFT code, r²SCAN single point with density of states (8 atoms, 280 k-points, 1,800-point k-mesh for the density of states): 31 s on 16 vCPUs (AMD EPYC)."]}}